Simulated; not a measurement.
{"formula": "NaNiPS4", "space_group": "I4/mcm", "property": "refractive index and optical absorption", "method": {"name": "r²SCAN by independent particles, moved to HSE06's gap, without excitons, local fields, phonons or spin–orbit coupling", "program": "dft"}, "notes": ["The onsets share the error of HSE06's gap. In our tests on eight compounds of Cr, Fe, Co or Ni without moments, HSE06's gap was always wider than the measured one, by 0.5 to 2.3 eV, about as much as it lay above plain r²SCAN's.", "Coordinates of k are in the reciprocal axes of the conventional cell."], "caution": "Some of these results are doubtful; see the notes after them.", "values": {"refractive_index_at_long_wavelengths": 2.14, "electronic_permittivity": 4.58, "refractive_index_at_589_nm": 2.23, "refractive_index_at_589_nm_by_polarisation": {"across c": 2.06, "along c": 2.55}, "birefringence_at_long_wavelengths": 0.403, "birefringence_at_589_nm": 0.484, "abbe_number": 15, "onset_of_direct_absorption_at_1_per_μm_eV": 3.23, "onset_above_band_gap_eV": 0.62, "onset_of_direct_absorption_at_10_per_μm_eV": 3.37, "direct_absorption_at_589_nm_per_μm": 0, "efficiency_of_an_ideal_solar_cell_0.5_μm_thick_by_direct_absorption_percent": 2.2}, "structure": {"cell": {"a": 7.324, "c": 11.822}, "sites": [["Na", "4a", 0, 0, 0.25], ["Ni", "4d", 0, 0.5, 0], ["P", "4b", 0, 0.5, 0.25], ["S", "16l", 0.1474, 0.6474, 0.1346]], "relaxed_in": "r²SCAN", "starting_structure": "a calculated one, made by putting other elements into a structure from the Materials Project or the Crystallography Open Database and relaxing it with the learned potential PET-OMat"}, "ground_state": {"method": "r²SCAN", "program": "dft", "energy_above_hull_meV_per_atom": 15, "magnetic_order": "none"}, "notes_on_the_results": {"notes": ["The shift to HSE06's gap, of 1.75 eV, is probably set by d or f levels. It would then be false for the other transitions, and this spectrum far from the real one.", "Every transition is moved up by 1.75 eV, which makes the least direct gap 2.91 eV, as in HSE06. The band gap in HSE06 is 2.61 eV, and without phonons nothing is absorbed between the two.", "The transition across r²SCAN's least direct gap, at the zone-boundary point k = (0.5, 0.5, 0), is forbidden or nearly so: its Kane energy 2|p|²/m is under 0.01 eV. The first transition at that point whose mean Kane energy is 1 eV or more lies 1.34 eV higher.", "Direct absorption that is under 1 per μm, but can still matter in a thick piece, begins at the least direct gap of 2.91 eV.", "The polarisations' onsets lie close together: their spread, from where one reaches 1 per μm to where all do, is 0.03 eV.", "Up to 10 eV, the mean ε₂, smoothed by 0.1 eV, has 5 peaks, of which the lowest in energy and the most prominent are 2.0 at 3.5 eV, 5.0 at 5.2 eV, 4.1 at 6.1 eV and 7.0 at 7.7 eV.", "Sunlight (AM1.5G) offers 5.0 mA/cm² above the band gap of 2.61 eV, of which a film 500 nm thick on a mirror, with no reflection at its front, absorbs 1.0 by direct transitions. With only the radiative loss of a perfect absorber with that gap, a film's efficiency would be 2.2%. With so indirect a gap a real film also absorbs with a phonon's help, as silicon does, and could be far more efficient. That is as uncertain as the absorption near the edge.", "The shift exceeds the gap that it corrects, so the strength of the absorption near the edge is uncertain.", "The remaining notes are on the crystal's structure and ground state.", "At its size, the gap in r²SCAN is typically 20 to 40% too narrow, by our tests, and can be under half the real one."], "on_the_method": {"known_error": "In our test on pyrite, in which so large a shift was set by d levels, this method put the edge of absorption over 1 eV too high."}}, "run_times": {"this_property": ["HSE06 single point with band energies (14 atoms, 75 k-points, bands at 4 k-points): 19 s on 16 vCPUs (AMD EPYC).", "r²SCAN single point with independent-particle optics (14 atoms, 75 k-points, 126 bands, k·p interpolation between the k-points): 1.8 min on 4 vCPUs (Intel Xeon).", "r²SCAN single point with independent-particle optics (14 atoms, 75 k-points, 1 k-point for the optics, 31 empty bands): 21 s on 4 vCPUs (Intel Xeon).", "Together these used 14 vCPU-minutes."]}}